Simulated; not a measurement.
{"series": "dissociative adsorption, as the reaction changes (crystal: Si; face: (111); cover of the other sites: H; at two neighbouring top atoms (bare Si and bare Si))", "what_changes": "the reaction", "about": "These values are gathered from the members' own records, and the series may have further members that aren't given here. A pair of members is compared in the methods that have both. The methods disagree on it if two put it in opposite orders, each by more than any stated margin, and it's otherwise too close to tell if one is within that margin. Signs are counted likewise. A percentage is null where the mean size is within the margin. Agreement between methods doesn't show that they're right.", "quantities": [{"quantity": "the barrier from the lowest earlier minimum on the surface to the saddle, in eV", "methods_and_checks": ["Plane-wave PAW DFT on slabs in the DFT code, with no zero-point terms. A learned potential proposed the structures, r²SCAN+rVV10 converged them, and any other method is a single point on those. This sort of step missed our check against measurements. Against 3 measured activation energies of hydrides' and HCl's sticking on Si(001) and Ge(001), with zero-point terms added and the lowest of our mechanisms for each, r²SCAN+rVV10 was off by 0.33 eV on average (98% of their mean size), and too low in each. On the same structures the error was 0.26 eV (77%) in HSE06-D3(BJ), 0.21 eV (62%) in rev-vdW-DF2, 0.19 eV (57%) in RPBE. An apparent activation energy of sticking is only a rough measure of the saddle's energy from the gas. RPBE has no dispersion term, so can put a state that dispersion binds, as it does a large adsorbed molecule, far too high. The methods' agreement is therefore also counted without it."], "members": [{"member": "AsH₂C(CH₃)₃(g) → AsHC(CH₃)₃* + H*", "r²SCAN+rVV10": 0.05, "HSE06-D3(BJ)": 0.06, "rev-vdW-DF2": 0.05, "RPBE": 0.05}, {"member": "AsH₃(g) → AsH₂* + H*", "note": "Its own record lists a doubt.", "r²SCAN+rVV10": 0.01, "HSE06-D3(BJ)": 0.01, "rev-vdW-DF2": 0.01, "RPBE": 0.02}, {"member": "BCl₃(g) → BCl₂* + Cl*", "note": "A path with no barrier was found."}, {"member": "BH₃(g) → BH₂* + H*", "note": "A path with no barrier was found."}, {"member": "B₂H₆(g) → BH₃* + BH₃(g)", "note": "Only a part of the step has a saddle."}, {"member": "Ga(CH₃)₃(g) → Ga(CH₃)₂* + CH₃*", "note": "A path with no barrier was found."}, {"member": "GaCl₃(g) → GaCl₂* + Cl*", "note": "A path with no barrier was found."}, {"member": "GeCl₄(g) → GeCl₃* + Cl*", "r²SCAN+rVV10": 0.09, "HSE06-D3(BJ)": 0.19, "rev-vdW-DF2": -0.09, "RPBE": -0.01}, {"member": "GeH₄(g) → GeH₃* + H*", "r²SCAN+rVV10": 0.13, "HSE06-D3(BJ)": 0.17, "rev-vdW-DF2": 0.1, "RPBE": 0.12}, {"member": "Ge₂H₆(g) → GeH₃* + GeH₃*", "note": "No path was found."}, {"member": "Ge₂H₆(g) → Ge₂H₅* + H*", "r²SCAN+rVV10": 0.1, "HSE06-D3(BJ)": 0.11, "rev-vdW-DF2": 0.09, "RPBE": 0.14}, {"member": "H₂O(g) → OH* + H*", "note": "Its own record lists a doubt.", "r²SCAN+rVV10": 0.04, "HSE06-D3(BJ)": 0.09, "rev-vdW-DF2": 0.04, "RPBE": 0.07}, {"member": "NH₃(g) → NH₂* + H*", "r²SCAN+rVV10": 0.44, "HSE06-D3(BJ)": 0.55, "rev-vdW-DF2": 0.42, "RPBE": 0.46}, {"member": "PH₃(g) → PH₂* + H*", "r²SCAN+rVV10": 0.09, "HSE06-D3(BJ)": 0.12, "rev-vdW-DF2": 0.1, "RPBE": 0.11}, {"member": "SbH₃(g) → SbH₂* + H*", "note": "A path with no barrier was found."}, {"member": "SiCl₄(g) → SiCl₃* + Cl*", "r²SCAN+rVV10": 0.55, "HSE06-D3(BJ)": 0.44, "rev-vdW-DF2": 0.26, "RPBE": 0.59}, {"member": "SiHCl₃(g) → SiCl₃* + H*", "r²SCAN+rVV10": 0.21, "HSE06-D3(BJ)": 0.18, "rev-vdW-DF2": 0.01, "RPBE": 0.25}, {"member": "SiHCl₃(g) → SiHCl₂* + Cl*", "r²SCAN+rVV10": 0.33, "HSE06-D3(BJ)": 0.3, "rev-vdW-DF2": 0.09, "RPBE": 0.29}, {"member": "SiH₂Cl₂(g) → SiHCl₂* + H*", "r²SCAN+rVV10": 0.13, "HSE06-D3(BJ)": 0.13, "rev-vdW-DF2": -0.04, "RPBE": 0.12}, {"member": "SiH₂Cl₂(g) → SiH₂Cl* + Cl*", "r²SCAN+rVV10": 0.11, "HSE06-D3(BJ)": 0.07, "rev-vdW-DF2": 0.04, "RPBE": 0.05}, {"member": "SiH₃CH₃(g) → SiH₂CH₃* + H*", "r²SCAN+rVV10": 0.14, "HSE06-D3(BJ)": 0.17, "rev-vdW-DF2": 0.15, "RPBE": 0.12}, {"member": "SiH₃CH₃(g) → SiH₃* + CH₃*", "r²SCAN+rVV10": 0.95, "HSE06-D3(BJ)": 0.9, "rev-vdW-DF2": 1.01, "RPBE": 1.09}, {"member": "SiH₃Cl(g) → SiH₂Cl* + H*", "r²SCAN+rVV10": 0.09, "HSE06-D3(BJ)": 0.09, "rev-vdW-DF2": -0.08, "RPBE": 0.0}, {"member": "SiH₃Cl(g) → SiH₃* + Cl*", "r²SCAN+rVV10": 0.18, "HSE06-D3(BJ)": 0.15, "rev-vdW-DF2": 0.14, "RPBE": 0.16}, {"member": "SiH₄(g) → SiH₃* + H*", "r²SCAN+rVV10": 0.17, "HSE06-D3(BJ)": 0.18, "rev-vdW-DF2": 0.08, "RPBE": 0.1}, {"member": "Si₂H₆(g) → SiH₃* + SiH₃*", "r²SCAN+rVV10": 0.55, "HSE06-D3(BJ)": 0.62, "rev-vdW-DF2": 0.55, "RPBE": 0.7}, {"member": "Si₂H₆(g) → Si₂H₅* + H*", "note": "Its own record lists a doubt. Its saddle is very loose, or another motion's.", "r²SCAN+rVV10": 0.07, "HSE06-D3(BJ)": 0.07, "rev-vdW-DF2": 0.07, "RPBE": 0.11}, {"member": "Si₃H₈(g) → SiH(SiH₃)₂* + H*", "note": "Its value was withheld."}, {"member": "Si₃H₈(g) → Si₂H₅* + SiH₃*", "note": "Its own record lists a doubt.", "r²SCAN+rVV10": 0.52, "HSE06-D3(BJ)": 0.56, "rev-vdW-DF2": 0.59, "RPBE": 0.7}, {"member": "SnCl₄(g) → SnCl₃* + Cl*", "note": "A path with no barrier was found."}, {"member": "SnH₄(g) → SnH₃* + H*", "note": "A path with no barrier was found."}], "agreement": {"margin": 0.03, "all methods but RPBE": {"on_each_member's_sign": {"agree": 16, "disagree": 3, "too_close_to_tell": 2}, "on_each_pair's_order": {"agree": 125, "disagree": 29, "too_close_to_tell": 56}}, "all methods": {"on_each_member's_sign": {"agree": 16, "disagree": 3, "too_close_to_tell": 2}, "on_each_pair's_order": {"agree": 118, "disagree": 32, "too_close_to_tell": 60}}, "HSE06-D3(BJ) against r²SCAN+rVV10": {"on_each_member's_sign": {"agree": 20, "disagree": 0, "too_close_to_tell": 1}, "on_each_pair's_order": {"agree": 154, "disagree": 3, "too_close_to_tell": 53}, "mean_difference": 0.01, "mean_absolute_difference_as_percent_of_the_mean_size": 16.0, "mean_absolute_difference_in_changes_between_members_as_percent_of_their_mean_size": 23.7}, "rev-vdW-DF2 against r²SCAN+rVV10": {"on_each_member's_sign": {"agree": 16, "disagree": 3, "too_close_to_tell": 2}, "on_each_pair's_order": {"agree": 137, "disagree": 21, "too_close_to_tell": 52}, "mean_difference": -0.0648, "mean_absolute_difference_as_percent_of_the_mean_size": 33.5, "mean_absolute_difference_in_changes_between_members_as_percent_of_their_mean_size": 46.9}, "RPBE against r²SCAN+rVV10": {"on_each_member's_sign": {"agree": 18, "disagree": 0, "too_close_to_tell": 3}, "on_each_pair's_order": {"agree": 153, "disagree": 6, "too_close_to_tell": 51}, "mean_difference": 0.0138, "mean_absolute_difference_as_percent_of_the_mean_size": 22.8, "mean_absolute_difference_in_changes_between_members_as_percent_of_their_mean_size": 33.8}}}, {"quantity": "the largest rise on the whole way from the reactants to the products, any desorption included, in eV", "methods_and_checks": ["Plane-wave PAW DFT on slabs in the DFT code, with no zero-point terms. A learned potential proposed the structures, r²SCAN+rVV10 converged them, and any other method is a single point on those. This sort of step missed our check against measurements. Against 3 measured activation energies of hydrides' and HCl's sticking on Si(001) and Ge(001), with zero-point terms added and the lowest of our mechanisms for each, r²SCAN+rVV10 was off by 0.33 eV on average (98% of their mean size), and too low in each. On the same structures the error was 0.26 eV (77%) in HSE06-D3(BJ), 0.21 eV (62%) in rev-vdW-DF2, 0.19 eV (57%) in RPBE. An apparent activation energy of sticking is only a rough measure of the saddle's energy from the gas. RPBE has no dispersion term, so can put a state that dispersion binds, as it does a large adsorbed molecule, far too high. The methods' agreement is therefore also counted without it."], "members": [{"member": "AsH₂C(CH₃)₃(g) → AsHC(CH₃)₃* + H*", "r²SCAN+rVV10": 0.05, "HSE06-D3(BJ)": 0.06, "rev-vdW-DF2": 0.05, "RPBE": 0.05}, {"member": "AsH₃(g) → AsH₂* + H*", "note": "Its own record lists a doubt.", "r²SCAN+rVV10": 0.01, "HSE06-D3(BJ)": 0.01, "rev-vdW-DF2": 0.01, "RPBE": 0.02}, {"member": "BCl₃(g) → BCl₂* + Cl*", "note": "No saddle was found.", "r²SCAN+rVV10": 0.0}, {"member": "BH₃(g) → BH₂* + H*", "note": "A path with no barrier was found. The rise from the adsorbed complex is unknown."}, {"member": "B₂H₆(g) → BH₃* + BH₃(g)", "note": "Its own record lists a doubt.", "r²SCAN+rVV10": 1.15, "HSE06-D3(BJ)": 1.25, "rev-vdW-DF2": 0.93, "RPBE": 0.85}, {"member": "Ga(CH₃)₃(g) → Ga(CH₃)₂* + CH₃*", "note": "A path with no barrier was found. The rise from the adsorbed complex is unknown."}, {"member": "GaCl₃(g) → GaCl₂* + Cl*", "note": "No saddle was found.", "r²SCAN+rVV10": 0.0}, {"member": "GeCl₄(g) → GeCl₃* + Cl*", "r²SCAN+rVV10": 0.09, "HSE06-D3(BJ)": 0.19, "rev-vdW-DF2": 0.0, "RPBE": 0.22}, {"member": "GeH₄(g) → GeH₃* + H*", "r²SCAN+rVV10": 0.13, "HSE06-D3(BJ)": 0.17, "rev-vdW-DF2": 0.1, "RPBE": 0.12}, {"member": "Ge₂H₆(g) → GeH₃* + GeH₃*", "note": "No path was found."}, {"member": "Ge₂H₆(g) → Ge₂H₅* + H*", "r²SCAN+rVV10": 0.1, "HSE06-D3(BJ)": 0.11, "rev-vdW-DF2": 0.09, "RPBE": 0.14}, {"member": "H₂O(g) → OH* + H*", "note": "Its own record lists a doubt.", "r²SCAN+rVV10": 0.04, "HSE06-D3(BJ)": 0.09, "rev-vdW-DF2": 0.04, "RPBE": 0.07}, {"member": "NH₃(g) → NH₂* + H*", "r²SCAN+rVV10": 0.44, "HSE06-D3(BJ)": 0.55, "rev-vdW-DF2": 0.42, "RPBE": 0.46}, {"member": "PH₃(g) → PH₂* + H*", "r²SCAN+rVV10": 0.09, "HSE06-D3(BJ)": 0.12, "rev-vdW-DF2": 0.1, "RPBE": 0.11}, {"member": "SbH₃(g) → SbH₂* + H*", "note": "A path with no barrier was found. The rise from the adsorbed complex is unknown."}, {"member": "SiCl₄(g) → SiCl₃* + Cl*", "r²SCAN+rVV10": 0.55, "HSE06-D3(BJ)": 0.44, "rev-vdW-DF2": 0.26, "RPBE": 0.79}, {"member": "SiHCl₃(g) → SiCl₃* + H*", "r²SCAN+rVV10": 0.21, "HSE06-D3(BJ)": 0.18, "rev-vdW-DF2": 0.01, "RPBE": 0.47}, {"member": "SiHCl₃(g) → SiHCl₂* + Cl*", "r²SCAN+rVV10": 0.33, "HSE06-D3(BJ)": 0.3, "rev-vdW-DF2": 0.09, "RPBE": 0.49}, {"member": "SiH₂Cl₂(g) → SiHCl₂* + H*", "r²SCAN+rVV10": 0.13, "HSE06-D3(BJ)": 0.13, "rev-vdW-DF2": 0.0, "RPBE": 0.29}, {"member": "SiH₂Cl₂(g) → SiH₂Cl* + Cl*", "r²SCAN+rVV10": 0.11, "HSE06-D3(BJ)": 0.08, "rev-vdW-DF2": 0.04, "RPBE": 0.2}, {"member": "SiH₃CH₃(g) → SiH₂CH₃* + H*", "r²SCAN+rVV10": 0.14, "HSE06-D3(BJ)": 0.17, "rev-vdW-DF2": 0.15, "RPBE": 0.19}, {"member": "SiH₃CH₃(g) → SiH₃* + CH₃*", "r²SCAN+rVV10": 0.95, "HSE06-D3(BJ)": 0.9, "rev-vdW-DF2": 1.01, "RPBE": 1.13}, {"member": "SiH₃Cl(g) → SiH₂Cl* + H*", "r²SCAN+rVV10": 0.09, "HSE06-D3(BJ)": 0.09, "rev-vdW-DF2": 0.0, "RPBE": 0.15}, {"member": "SiH₃Cl(g) → SiH₃* + Cl*", "r²SCAN+rVV10": 0.18, "HSE06-D3(BJ)": 0.15, "rev-vdW-DF2": 0.14, "RPBE": 0.32}, {"member": "SiH₄(g) → SiH₃* + H*", "r²SCAN+rVV10": 0.17, "HSE06-D3(BJ)": 0.18, "rev-vdW-DF2": 0.08, "RPBE": 0.19}, {"member": "Si₂H₆(g) → SiH₃* + SiH₃*", "r²SCAN+rVV10": 0.55, "HSE06-D3(BJ)": 0.62, "rev-vdW-DF2": 0.55, "RPBE": 0.97}, {"member": "Si₂H₆(g) → Si₂H₅* + H*", "note": "Its own record lists a doubt. Its saddle is very loose, or another motion's.", "r²SCAN+rVV10": 0.07, "HSE06-D3(BJ)": 0.07, "rev-vdW-DF2": 0.07, "RPBE": 0.2}, {"member": "Si₃H₈(g) → SiH(SiH₃)₂* + H*", "note": "Its value was withheld."}, {"member": "Si₃H₈(g) → Si₂H₅* + SiH₃*", "note": "Its own record lists a doubt.", "r²SCAN+rVV10": 0.52, "HSE06-D3(BJ)": 0.56, "rev-vdW-DF2": 0.59, "RPBE": 0.86}, {"member": "SnCl₄(g) → SnCl₃* + Cl*", "note": "No saddle was found.", "r²SCAN+rVV10": 0.0}, {"member": "SnH₄(g) → SnH₃* + H*", "note": "No saddle was found.", "r²SCAN+rVV10": 0.0}], "agreement": {"margin": 0.03, "all methods but RPBE": {"on_each_member's_sign": {"agree": 17, "disagree": 0, "too_close_to_tell": 5}, "on_each_pair's_order": {"agree": 142, "disagree": 27, "too_close_to_tell": 62}}, "all methods": {"on_each_member's_sign": {"agree": 17, "disagree": 0, "too_close_to_tell": 5}, "on_each_pair's_order": {"agree": 132, "disagree": 41, "too_close_to_tell": 58}}, "HSE06-D3(BJ) against r²SCAN+rVV10": {"on_each_member's_sign": {"agree": 21, "disagree": 0, "too_close_to_tell": 1}, "on_each_pair's_order": {"agree": 175, "disagree": 3, "too_close_to_tell": 53}, "mean_difference": 0.0145, "mean_absolute_difference_as_percent_of_the_mean_size": 14.4, "mean_absolute_difference_in_changes_between_members_as_percent_of_their_mean_size": 19.7}, "rev-vdW-DF2 against r²SCAN+rVV10": {"on_each_member's_sign": {"agree": 17, "disagree": 0, "too_close_to_tell": 5}, "on_each_pair's_order": {"agree": 152, "disagree": 19, "too_close_to_tell": 60}, "mean_difference": -0.0623, "mean_absolute_difference_as_percent_of_the_mean_size": 27.4, "mean_absolute_difference_in_changes_between_members_as_percent_of_their_mean_size": 35.7}, "RPBE against r²SCAN+rVV10": {"on_each_member's_sign": {"agree": 21, "disagree": 0, "too_close_to_tell": 1}, "on_each_pair's_order": {"agree": 180, "disagree": 5, "too_close_to_tell": 46}, "mean_difference": 0.0995, "mean_absolute_difference_as_percent_of_the_mean_size": 46.1, "mean_absolute_difference_in_changes_between_members_as_percent_of_their_mean_size": 51.6}}}, {"quantity": "the saddle's energy from the gas, in eV", "methods_and_checks": ["Plane-wave PAW DFT on slabs in the DFT code, with no zero-point terms. A learned potential proposed the structures, r²SCAN+rVV10 converged them, and any other method is a single point on those. This sort of step missed our check against measurements. Against 3 measured activation energies of hydrides' and HCl's sticking on Si(001) and Ge(001), with zero-point terms added and the lowest of our mechanisms for each, r²SCAN+rVV10 was off by 0.33 eV on average (98% of their mean size), and too low in each. On the same structures the error was 0.26 eV (77%) in HSE06-D3(BJ), 0.21 eV (62%) in rev-vdW-DF2, 0.19 eV (57%) in RPBE. An apparent activation energy of sticking is only a rough measure of the saddle's energy from the gas. RPBE has no dispersion term, so can put a state that dispersion binds, as it does a large adsorbed molecule, far too high. The methods' agreement is therefore also counted without it."], "members": [{"member": "AsH₂C(CH₃)₃(g) → AsHC(CH₃)₃* + H*", "r²SCAN+rVV10": -1.13, "HSE06-D3(BJ)": -1.4, "rev-vdW-DF2": -1.22, "RPBE": -0.38}, {"member": "AsH₃(g) → AsH₂* + H*", "note": "Its own record lists a doubt.", "r²SCAN+rVV10": -0.72, "HSE06-D3(BJ)": -0.95, "rev-vdW-DF2": -0.83, "RPBE": -0.31}, {"member": "BCl₃(g) → BCl₂* + Cl*", "note": "A path with no barrier was found."}, {"member": "BH₃(g) → BH₂* + H*", "note": "A path with no barrier was found."}, {"member": "B₂H₆(g) → BH₃* + BH₃(g)", "note": "Only a part of the step has a saddle."}, {"member": "Ga(CH₃)₃(g) → Ga(CH₃)₂* + CH₃*", "note": "A path with no barrier was found."}, {"member": "GaCl₃(g) → GaCl₂* + Cl*", "note": "A path with no barrier was found."}, {"member": "GeCl₄(g) → GeCl₃* + Cl*", "r²SCAN+rVV10": -0.3, "HSE06-D3(BJ)": -0.38, "rev-vdW-DF2": -0.51, "RPBE": 0.21}, {"member": "GeH₄(g) → GeH₃* + H*", "r²SCAN+rVV10": -0.07, "HSE06-D3(BJ)": -0.15, "rev-vdW-DF2": -0.31, "RPBE": 0.14}, {"member": "Ge₂H₆(g) → GeH₃* + GeH₃*", "note": "No path was found."}, {"member": "Ge₂H₆(g) → Ge₂H₅* + H*", "r²SCAN+rVV10": -0.27, "HSE06-D3(BJ)": -0.43, "rev-vdW-DF2": -0.52, "RPBE": 0.13}, {"member": "H₂O(g) → OH* + H*", "note": "Its own record lists a doubt.", "r²SCAN+rVV10": -0.77, "HSE06-D3(BJ)": -0.68, "rev-vdW-DF2": -0.88, "RPBE": -0.43}, {"member": "NH₃(g) → NH₂* + H*", "r²SCAN+rVV10": -0.98, "HSE06-D3(BJ)": -0.91, "rev-vdW-DF2": -1.09, "RPBE": -0.6}, {"member": "PH₃(g) → PH₂* + H*", "r²SCAN+rVV10": -0.94, "HSE06-D3(BJ)": -1.08, "rev-vdW-DF2": -1.04, "RPBE": -0.52}, {"member": "SbH₃(g) → SbH₂* + H*", "note": "A path with no barrier was found."}, {"member": "SiCl₄(g) → SiCl₃* + Cl*", "r²SCAN+rVV10": 0.2, "HSE06-D3(BJ)": -0.09, "rev-vdW-DF2": -0.12, "RPBE": 0.79}, {"member": "SiHCl₃(g) → SiCl₃* + H*", "r²SCAN+rVV10": -0.12, "HSE06-D3(BJ)": -0.34, "rev-vdW-DF2": -0.36, "RPBE": 0.47}, {"member": "SiHCl₃(g) → SiHCl₂* + Cl*", "r²SCAN+rVV10": 0.0, "HSE06-D3(BJ)": -0.22, "rev-vdW-DF2": -0.27, "RPBE": 0.49}, {"member": "SiH₂Cl₂(g) → SiHCl₂* + H*", "r²SCAN+rVV10": -0.18, "HSE06-D3(BJ)": -0.36, "rev-vdW-DF2": -0.39, "RPBE": 0.29}, {"member": "SiH₂Cl₂(g) → SiH₂Cl* + Cl*", "r²SCAN+rVV10": -0.21, "HSE06-D3(BJ)": -0.41, "rev-vdW-DF2": -0.45, "RPBE": 0.2}, {"member": "SiH₃CH₃(g) → SiH₂CH₃* + H*", "r²SCAN+rVV10": -0.12, "HSE06-D3(BJ)": -0.23, "rev-vdW-DF2": -0.36, "RPBE": 0.19}, {"member": "SiH₃CH₃(g) → SiH₃* + CH₃*", "r²SCAN+rVV10": 0.66, "HSE06-D3(BJ)": 0.48, "rev-vdW-DF2": 0.48, "RPBE": 1.13}, {"member": "SiH₃Cl(g) → SiH₂Cl* + H*", "r²SCAN+rVV10": -0.18, "HSE06-D3(BJ)": -0.33, "rev-vdW-DF2": -0.39, "RPBE": 0.15}, {"member": "SiH₃Cl(g) → SiH₃* + Cl*", "r²SCAN+rVV10": -0.08, "HSE06-D3(BJ)": -0.26, "rev-vdW-DF2": -0.31, "RPBE": 0.32}, {"member": "SiH₄(g) → SiH₃* + H*", "r²SCAN+rVV10": -0.03, "HSE06-D3(BJ)": -0.14, "rev-vdW-DF2": -0.27, "RPBE": 0.19}, {"member": "Si₂H₆(g) → SiH₃* + SiH₃*", "r²SCAN+rVV10": 0.25, "HSE06-D3(BJ)": 0.09, "rev-vdW-DF2": 0.19, "RPBE": 0.97}, {"member": "Si₂H₆(g) → Si₂H₅* + H*", "note": "Its own record lists a doubt. Its saddle is very loose, or another motion's.", "r²SCAN+rVV10": -0.21, "HSE06-D3(BJ)": -0.38, "rev-vdW-DF2": -0.46, "RPBE": 0.2}, {"member": "Si₃H₈(g) → SiH(SiH₃)₂* + H*", "note": "Its value was withheld."}, {"member": "Si₃H₈(g) → Si₂H₅* + SiH₃*", "note": "Its own record lists a doubt.", "r²SCAN+rVV10": 0.13, "HSE06-D3(BJ)": -0.07, "rev-vdW-DF2": -0.06, "RPBE": 0.86}, {"member": "SnCl₄(g) → SnCl₃* + Cl*", "note": "A path with no barrier was found."}, {"member": "SnH₄(g) → SnH₃* + H*", "note": "A path with no barrier was found."}], "agreement": {"margin": 0.03, "all methods but RPBE": {"on_each_member's_sign": {"agree": 17, "disagree": 2, "too_close_to_tell": 2}, "on_each_pair's_order": {"agree": 184, "disagree": 5, "too_close_to_tell": 21}}, "all methods": {"on_each_member's_sign": {"agree": 7, "disagree": 14}, "on_each_pair's_order": {"agree": 158, "disagree": 25, "too_close_to_tell": 27}}, "HSE06-D3(BJ) against r²SCAN+rVV10": {"on_each_member's_sign": {"agree": 17, "disagree": 2, "too_close_to_tell": 2}, "on_each_pair's_order": {"agree": 186, "disagree": 4, "too_close_to_tell": 20}, "mean_difference": -0.151, "mean_absolute_difference_as_percent_of_the_mean_size": 46.2, "mean_absolute_difference_in_changes_between_members_as_percent_of_their_mean_size": 20.5}, "rev-vdW-DF2 against r²SCAN+rVV10": {"on_each_member's_sign": {"agree": 17, "disagree": 2, "too_close_to_tell": 2}, "on_each_pair's_order": {"agree": 195, "disagree": 1, "too_close_to_tell": 14}, "mean_difference": -0.195, "mean_absolute_difference_as_percent_of_the_mean_size": 54.3, "mean_absolute_difference_in_changes_between_members_as_percent_of_their_mean_size": 16.1}, "RPBE against r²SCAN+rVV10": {"on_each_member's_sign": {"agree": 9, "disagree": 10, "too_close_to_tell": 2}, "on_each_pair's_order": {"agree": 170, "disagree": 16, "too_close_to_tell": 24}, "mean_difference": 0.455, "mean_absolute_difference_as_percent_of_the_mean_size": 126.6, "mean_absolute_difference_in_changes_between_members_as_percent_of_their_mean_size": 34.8}}}, {"quantity": "the adsorption energy, in eV", "methods_and_checks": ["Plane-wave PAW DFT on slabs in the DFT code, with no zero-point terms. A learned potential proposed the structures, r²SCAN+rVV10 converged them, and any other method is a single point on those. This sort of step missed our check against measurements. Against 3 measured activation energies of hydrides' and HCl's sticking on Si(001) and Ge(001), with zero-point terms added and the lowest of our mechanisms for each, r²SCAN+rVV10 was off by 0.33 eV on average (98% of their mean size), and too low in each. On the same structures the error was 0.26 eV (77%) in HSE06-D3(BJ), 0.21 eV (62%) in rev-vdW-DF2, 0.19 eV (57%) in RPBE. An apparent activation energy of sticking is only a rough measure of the saddle's energy from the gas. RPBE has no dispersion term, so can put a state that dispersion binds, as it does a large adsorbed molecule, far too high. The methods' agreement is therefore also counted without it."], "members": [{"member": "AsH₂C(CH₃)₃(g) → AsHC(CH₃)₃* + H*", "r²SCAN+rVV10": -1.18, "HSE06-D3(BJ)": -1.46, "rev-vdW-DF2": -1.27, "RPBE": -0.43}, {"member": "AsH₃(g) → AsH₂* + H*", "note": "Its own record lists a doubt.", "r²SCAN+rVV10": -0.73, "HSE06-D3(BJ)": -0.95, "rev-vdW-DF2": -0.84, "RPBE": -0.34}, {"member": "BH₃(g) → BH₂* + H*", "r²SCAN+rVV10": -1.26, "HSE06-D3(BJ)": -1.29, "rev-vdW-DF2": -1.45, "RPBE": -1.09}, {"member": "B₂H₆(g) → BH₃* + BH₃(g)", "note": "Its own record lists a doubt.", "r²SCAN+rVV10": -0.27, "HSE06-D3(BJ)": -0.37, "rev-vdW-DF2": -0.35, "RPBE": 0.13}, {"member": "Ga(CH₃)₃(g) → Ga(CH₃)₂* + CH₃*", "r²SCAN+rVV10": -0.48, "HSE06-D3(BJ)": -0.58, "rev-vdW-DF2": -0.68, "RPBE": 0.12}, {"member": "GeCl₄(g) → GeCl₃* + Cl*", "r²SCAN+rVV10": -0.39, "HSE06-D3(BJ)": -0.57, "rev-vdW-DF2": -0.43, "RPBE": 0.22}, {"member": "GeH₄(g) → GeH₃* + H*", "r²SCAN+rVV10": -0.21, "HSE06-D3(BJ)": -0.33, "rev-vdW-DF2": -0.23, "RPBE": 0.11}, {"member": "Ge₂H₆(g) → GeH₃* + GeH₃*", "r²SCAN+rVV10": -0.37, "HSE06-D3(BJ)": -0.54, "rev-vdW-DF2": -0.61, "RPBE": 0.0}, {"member": "Ge₂H₆(g) → Ge₂H₅* + H*", "r²SCAN+rVV10": -0.36, "HSE06-D3(BJ)": -0.54, "rev-vdW-DF2": -0.61, "RPBE": -0.01}, {"member": "H₂O(g) → OH* + H*", "note": "Its own record lists a doubt.", "r²SCAN+rVV10": -0.8, "HSE06-D3(BJ)": -0.77, "rev-vdW-DF2": -0.92, "RPBE": -0.49}, {"member": "NH₃(g) → NH₂* + H*", "r²SCAN+rVV10": -1.42, "HSE06-D3(BJ)": -1.46, "rev-vdW-DF2": -1.52, "RPBE": -1.07}, {"member": "PH₃(g) → PH₂* + H*", "r²SCAN+rVV10": -1.03, "HSE06-D3(BJ)": -1.19, "rev-vdW-DF2": -1.14, "RPBE": -0.63}, {"member": "SbH₃(g) → SbH₂* + H*", "r²SCAN+rVV10": -0.74, "HSE06-D3(BJ)": -1.01, "rev-vdW-DF2": -0.84, "RPBE": -0.33}, {"member": "SiCl₄(g) → SiCl₃* + Cl*", "r²SCAN+rVV10": -0.35, "HSE06-D3(BJ)": -0.53, "rev-vdW-DF2": -0.37, "RPBE": 0.2}, {"member": "SiHCl₃(g) → SiCl₃* + H*", "r²SCAN+rVV10": -0.33, "HSE06-D3(BJ)": -0.53, "rev-vdW-DF2": -0.37, "RPBE": 0.22}, {"member": "SiHCl₃(g) → SiHCl₂* + Cl*", "r²SCAN+rVV10": -0.33, "HSE06-D3(BJ)": -0.52, "rev-vdW-DF2": -0.36, "RPBE": 0.2}, {"member": "SiH₂Cl₂(g) → SiHCl₂* + H*", "r²SCAN+rVV10": -0.31, "HSE06-D3(BJ)": -0.49, "rev-vdW-DF2": -0.35, "RPBE": 0.16}, {"member": "SiH₂Cl₂(g) → SiH₂Cl* + Cl*", "r²SCAN+rVV10": -0.32, "HSE06-D3(BJ)": -0.49, "rev-vdW-DF2": -0.35, "RPBE": 0.18}, {"member": "SiH₃CH₃(g) → SiH₂CH₃* + H*", "r²SCAN+rVV10": -0.27, "HSE06-D3(BJ)": -0.4, "rev-vdW-DF2": -0.51, "RPBE": 0.06}, {"member": "SiH₃CH₃(g) → SiH₃* + CH₃*", "r²SCAN+rVV10": -0.29, "HSE06-D3(BJ)": -0.42, "rev-vdW-DF2": -0.52, "RPBE": 0.03}, {"member": "SiH₃Cl(g) → SiH₂Cl* + H*", "r²SCAN+rVV10": -0.27, "HSE06-D3(BJ)": -0.42, "rev-vdW-DF2": -0.3, "RPBE": 0.15}, {"member": "SiH₃Cl(g) → SiH₃* + Cl*", "r²SCAN+rVV10": -0.26, "HSE06-D3(BJ)": -0.42, "rev-vdW-DF2": -0.3, "RPBE": 0.16}, {"member": "SiH₄(g) → SiH₃* + H*", "r²SCAN+rVV10": -0.2, "HSE06-D3(BJ)": -0.32, "rev-vdW-DF2": -0.24, "RPBE": 0.11}, {"member": "Si₂H₆(g) → SiH₃* + SiH₃*", "r²SCAN+rVV10": -0.31, "HSE06-D3(BJ)": -0.53, "rev-vdW-DF2": -0.36, "RPBE": 0.27}, {"member": "Si₂H₆(g) → Si₂H₅* + H*", "note": "Its own record lists a doubt.", "r²SCAN+rVV10": -0.28, "HSE06-D3(BJ)": -0.45, "rev-vdW-DF2": -0.53, "RPBE": 0.09}, {"member": "Si₃H₈(g) → SiH(SiH₃)₂* + H*", "note": "Its own record lists a doubt.", "r²SCAN+rVV10": -0.39, "HSE06-D3(BJ)": -0.63, "rev-vdW-DF2": -0.66, "RPBE": 0.15}, {"member": "Si₃H₈(g) → Si₂H₅* + SiH₃*", "note": "Its own record lists a doubt.", "r²SCAN+rVV10": -0.39, "HSE06-D3(BJ)": -0.64, "rev-vdW-DF2": -0.66, "RPBE": 0.16}], "agreement": {"margin": 0.03, "all methods but RPBE": {"on_each_member's_sign": {"agree": 27, "disagree": 0}, "on_each_pair's_order": {"agree": 267, "disagree": 28, "too_close_to_tell": 56}}, "all methods": {"on_each_member's_sign": {"agree": 7, "disagree": 17, "too_close_to_tell": 3}, "on_each_pair's_order": {"agree": 192, "disagree": 89, "too_close_to_tell": 70}}, "HSE06-D3(BJ) against r²SCAN+rVV10": {"on_each_member's_sign": {"agree": 27, "disagree": 0}, "on_each_pair's_order": {"agree": 290, "disagree": 5, "too_close_to_tell": 56}, "mean_difference": -0.16, "mean_absolute_difference_as_percent_of_the_mean_size": 32.3, "mean_absolute_difference_in_changes_between_members_as_percent_of_their_mean_size": 23.1}, "rev-vdW-DF2 against r²SCAN+rVV10": {"on_each_member's_sign": {"agree": 27, "disagree": 0}, "on_each_pair's_order": {"agree": 276, "disagree": 16, "too_close_to_tell": 59}, "mean_difference": -0.12, "mean_absolute_difference_as_percent_of_the_mean_size": 23.9, "mean_absolute_difference_in_changes_between_members_as_percent_of_their_mean_size": 29.9}, "RPBE against r²SCAN+rVV10": {"on_each_member's_sign": {"agree": 7, "disagree": 17, "too_close_to_tell": 3}, "on_each_pair's_order": {"agree": 203, "disagree": 69, "too_close_to_tell": 79}, "mean_difference": 0.44, "mean_absolute_difference_as_percent_of_the_mean_size": 87.7, "mean_absolute_difference_in_changes_between_members_as_percent_of_their_mean_size": 41.5}}}, {"quantity": "the reaction energy, in eV", "methods_and_checks": ["Plane-wave PAW DFT on slabs in the DFT code, with no zero-point terms. A learned potential proposed the structures, r²SCAN+rVV10 converged them, and any other method is a single point on those. This sort of step missed our check against measurements. Against 3 measured activation energies of hydrides' and HCl's sticking on Si(001) and Ge(001), with zero-point terms added and the lowest of our mechanisms for each, r²SCAN+rVV10 was off by 0.33 eV on average (98% of their mean size), and too low in each. On the same structures the error was 0.26 eV (77%) in HSE06-D3(BJ), 0.21 eV (62%) in rev-vdW-DF2, 0.19 eV (57%) in RPBE. An apparent activation energy of sticking is only a rough measure of the saddle's energy from the gas. RPBE has no dispersion term, so can put a state that dispersion binds, as it does a large adsorbed molecule, far too high. The methods' agreement is therefore also counted without it."], "members": [{"member": "AsH₂C(CH₃)₃(g) → AsHC(CH₃)₃* + H*", "r²SCAN+rVV10": -2.72, "HSE06-D3(BJ)": -2.9, "rev-vdW-DF2": -2.72, "RPBE": -1.83}, {"member": "AsH₃(g) → AsH₂* + H*", "note": "Its own record lists a doubt.", "r²SCAN+rVV10": -2.76, "HSE06-D3(BJ)": -2.89, "rev-vdW-DF2": -2.75, "RPBE": -2.26}, {"member": "BCl₃(g) → BCl₂* + Cl*", "r²SCAN+rVV10": -2.6, "HSE06-D3(BJ)": -2.74, "rev-vdW-DF2": -2.63, "RPBE": -1.81}, {"member": "BH₃(g) → BH₂* + H*", "r²SCAN+rVV10": -2.31, "HSE06-D3(BJ)": -2.32, "rev-vdW-DF2": -2.33, "RPBE": -1.95}, {"member": "B₂H₆(g) → BH₃* + BH₃(g)", "note": "Its own record lists a doubt.", "r²SCAN+rVV10": 0.88, "HSE06-D3(BJ)": 0.88, "rev-vdW-DF2": 0.58, "RPBE": 0.85}, {"member": "Ga(CH₃)₃(g) → Ga(CH₃)₂* + CH₃*", "r²SCAN+rVV10": -3.03, "HSE06-D3(BJ)": -3.2, "rev-vdW-DF2": -3.04, "RPBE": -2.23}, {"member": "GaCl₃(g) → GaCl₂* + Cl*", "r²SCAN+rVV10": -3.04, "HSE06-D3(BJ)": -3.24, "rev-vdW-DF2": -3.09, "RPBE": -2.26}, {"member": "GeCl₄(g) → GeCl₃* + Cl*", "r²SCAN+rVV10": -3.25, "HSE06-D3(BJ)": -3.52, "rev-vdW-DF2": -3.33, "RPBE": -2.28}, {"member": "GeH₄(g) → GeH₃* + H*", "r²SCAN+rVV10": -2.63, "HSE06-D3(BJ)": -2.77, "rev-vdW-DF2": -2.64, "RPBE": -2.17}, {"member": "Ge₂H₆(g) → GeH₃* + GeH₃*", "r²SCAN+rVV10": -2.79, "HSE06-D3(BJ)": -3.05, "rev-vdW-DF2": -2.81, "RPBE": -2.03}, {"member": "Ge₂H₆(g) → Ge₂H₅* + H*", "r²SCAN+rVV10": -2.75, "HSE06-D3(BJ)": -2.95, "rev-vdW-DF2": -2.76, "RPBE": -2.11}, {"member": "H₂O(g) → OH* + H*", "note": "Its own record lists a doubt.", "r²SCAN+rVV10": -2.92, "HSE06-D3(BJ)": -2.8, "rev-vdW-DF2": -2.87, "RPBE": -2.49}, {"member": "NH₃(g) → NH₂* + H*", "r²SCAN+rVV10": -2.55, "HSE06-D3(BJ)": -2.49, "rev-vdW-DF2": -2.52, "RPBE": -2.09}, {"member": "PH₃(g) → PH₂* + H*", "r²SCAN+rVV10": -2.62, "HSE06-D3(BJ)": -2.72, "rev-vdW-DF2": -2.62, "RPBE": -2.15}, {"member": "SbH₃(g) → SbH₂* + H*", "r²SCAN+rVV10": -2.9, "HSE06-D3(BJ)": -3.09, "rev-vdW-DF2": -2.88, "RPBE": -2.36}, {"member": "SiCl₄(g) → SiCl₃* + Cl*", "r²SCAN+rVV10": -2.58, "HSE06-D3(BJ)": -2.89, "rev-vdW-DF2": -2.68, "RPBE": -1.66}, {"member": "SiHCl₃(g) → SiCl₃* + H*", "r²SCAN+rVV10": -2.59, "HSE06-D3(BJ)": -2.84, "rev-vdW-DF2": -2.64, "RPBE": -1.76}, {"member": "SiHCl₃(g) → SiHCl₂* + Cl*", "r²SCAN+rVV10": -2.53, "HSE06-D3(BJ)": -2.8, "rev-vdW-DF2": -2.61, "RPBE": -1.74}, {"member": "SiH₂Cl₂(g) → SiHCl₂* + H*", "r²SCAN+rVV10": -2.55, "HSE06-D3(BJ)": -2.76, "rev-vdW-DF2": -2.58, "RPBE": -1.86}, {"member": "SiH₂Cl₂(g) → SiH₂Cl* + Cl*", "r²SCAN+rVV10": -2.52, "HSE06-D3(BJ)": -2.75, "rev-vdW-DF2": -2.58, "RPBE": -1.84}, {"member": "SiH₃CH₃(g) → SiH₂CH₃* + H*", "r²SCAN+rVV10": -2.51, "HSE06-D3(BJ)": -2.68, "rev-vdW-DF2": -2.54, "RPBE": -1.97}, {"member": "SiH₃CH₃(g) → SiH₃* + CH₃*", "r²SCAN+rVV10": -2.54, "HSE06-D3(BJ)": -2.71, "rev-vdW-DF2": -2.58, "RPBE": -1.93}, {"member": "SiH₃Cl(g) → SiH₂Cl* + H*", "r²SCAN+rVV10": -2.53, "HSE06-D3(BJ)": -2.7, "rev-vdW-DF2": -2.55, "RPBE": -1.98}, {"member": "SiH₃Cl(g) → SiH₃* + Cl*", "r²SCAN+rVV10": -2.6, "HSE06-D3(BJ)": -2.77, "rev-vdW-DF2": -2.65, "RPBE": -2.01}, {"member": "SiH₄(g) → SiH₃* + H*", "r²SCAN+rVV10": -2.5, "HSE06-D3(BJ)": -2.63, "rev-vdW-DF2": -2.51, "RPBE": -2.06}, {"member": "Si₂H₆(g) → SiH₃* + SiH₃*", "r²SCAN+rVV10": -2.79, "HSE06-D3(BJ)": -3.03, "rev-vdW-DF2": -2.82, "RPBE": -2.05}, {"member": "Si₂H₆(g) → Si₂H₅* + H*", "note": "Its own record lists a doubt.", "r²SCAN+rVV10": -2.61, "HSE06-D3(BJ)": -2.81, "rev-vdW-DF2": -2.63, "RPBE": -2.0}, {"member": "Si₃H₈(g) → SiH(SiH₃)₂* + H*", "note": "Its own record lists a doubt.", "r²SCAN+rVV10": -2.7, "HSE06-D3(BJ)": -2.97, "rev-vdW-DF2": -2.74, "RPBE": -1.89}, {"member": "Si₃H₈(g) → Si₂H₅* + SiH₃*", "note": "Its own record lists a doubt.", "r²SCAN+rVV10": -2.83, "HSE06-D3(BJ)": -3.15, "rev-vdW-DF2": -2.89, "RPBE": -1.93}, {"member": "SnCl₄(g) → SnCl₃* + Cl*", "r²SCAN+rVV10": -3.32, "HSE06-D3(BJ)": -3.63, "rev-vdW-DF2": -3.39, "RPBE": -2.37}, {"member": "SnH₄(g) → SnH₃* + H*", "r²SCAN+rVV10": -2.81, "HSE06-D3(BJ)": -2.98, "rev-vdW-DF2": -2.81, "RPBE": -2.31}], "agreement": {"margin": 0.03, "all methods but RPBE": {"on_each_member's_sign": {"agree": 31, "disagree": 0}, "on_each_pair's_order": {"agree": 367, "disagree": 20, "too_close_to_tell": 78}}, "all methods": {"on_each_member's_sign": {"agree": 31, "disagree": 0}, "on_each_pair's_order": {"agree": 263, "disagree": 142, "too_close_to_tell": 60}}, "HSE06-D3(BJ) against r²SCAN+rVV10": {"on_each_member's_sign": {"agree": 31, "disagree": 0}, "on_each_pair's_order": {"agree": 368, "disagree": 20, "too_close_to_tell": 77}, "mean_difference": -0.174, "mean_absolute_difference_as_percent_of_the_mean_size": 7.0, "mean_absolute_difference_in_changes_between_members_as_percent_of_their_mean_size": 24.0}, "rev-vdW-DF2 against r²SCAN+rVV10": {"on_each_member's_sign": {"agree": 31, "disagree": 0}, "on_each_pair's_order": {"agree": 396, "disagree": 2, "too_close_to_tell": 67}, "mean_difference": -0.0358, "mean_absolute_difference_as_percent_of_the_mean_size": 1.6, "mean_absolute_difference_in_changes_between_members_as_percent_of_their_mean_size": 11.6}, "RPBE against r²SCAN+rVV10": {"on_each_member's_sign": {"agree": 31, "disagree": 0}, "on_each_pair's_order": {"agree": 302, "disagree": 83, "too_close_to_tell": 80}, "mean_difference": 0.644, "mean_absolute_difference_as_percent_of_the_mean_size": 24.3, "mean_absolute_difference_in_changes_between_members_as_percent_of_their_mean_size": 51.4}}}]}